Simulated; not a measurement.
{"formula": "ZrTe6Cl6", "space_group": "Pbcm", "property": "relaxed structure and formation energy", "method": {"name": "r²SCAN+rVV10", "program": "dft", "known_error": "On crystals of molecules or chains in our tests, it missed measured formation enthalpies by 0.07 eV per atom and volumes by 3% on average. Its competing phases and elements may have used any of our builds. Put on one zero, their energies agreed within 0.13 meV per atom in nine of ten, but about one magnetic run in fifty ended in another state."}, "notes": ["A learned potential took the relaxation's first steps, and DFT finished it. No distortion of lower symmetry was looked for, except any that an order of spins or orbitals brings, so the crystal may be unstable against one.", "The values with spin–orbit coupling rest on a further run, with no atom moved. All the others leave it out.", "The hull is built from a list of measured and predicted phases of these elements, in the same method. Most of those were relaxed by a learned potential and then loosely by DFT, which in a few left the potential's cell as it was.", "In our tests the cohesive energies of 22 transition metals missed by 0.4 eV per atom on average, and a compound carries its elements' errors in proportion.", "A label such as Te1 counts that element's sites, in the structure's order.", "Our list of phases has no other structure of this formula, so none was compared.", "The gap in r²SCAN+rVV10 is typically 20 to 30% too narrow, by our tests."], "structure": {"cell": {"a": 10.952, "b": 10.947, "c": 13.171}, "sites": [["Zr", "4d", 0.2372, 0.2017, 0.25], ["Te", "4c", 0.5167, 0.25, 0], ["Te", "4d", 0.2296, 0.7636, 0.25], ["Te", "8e", 0.1138, 0.6297, 0.5251], ["Te", "8e", 0.3203, 0.5988, 0.1011], ["Cl", "4d", 0.0668, 0.0566, 0.25], ["Cl", "4d", 0.4135, 0.3379, 0.25], ["Cl", "8e", 0.1428, 0.1695, 0.6173], ["Cl", "8e", 0.3426, 0.0739, 0.1187]], "relaxed_in": "r²SCAN+rVV10", "before_relaxation": {"source": "a measured one from the Crystallography Open Database", "space_group": "Pbcm", "cell": {"a": 10.954, "b": 10.852, "c": 13.245}, "sites": [["Zr", "4d", 0.2386, 0.2011, 0.25], ["Te", "4c", 0.5188, 0.25, 0], ["Te", "4d", 0.2346, 0.7615, 0.25], ["Te", "8e", 0.1143, 0.6291, 0.5227], ["Te", "8e", 0.3194, 0.5981, 0.1008], ["Cl", "4d", 0.0695, 0.0556, 0.25], ["Cl", "4d", 0.414, 0.3384, 0.25], ["Cl", "8e", 0.1438, 0.1709, 0.6191], ["Cl", "8e", 0.3435, 0.0731, 0.1199]]}}, "values": {"formation_energy_eV_per_atom": -1.005, "energy_above_hull_meV_per_atom": 0, "cohesive_energy_eV_per_atom": 3.23, "band_gap_eV": 1.33, "gap_is_direct": false, "least_direct_gap_eV": 1.36, "density_g_per_cm3": 4.5, "volume_Å3_per_atom": 30.37, "magnetic_order": "none", "formation_energy_with_spin_orbit_eV_per_atom": -1.007, "band_gap_with_spin_orbit_eV": 1.23, "least_direct_gap_with_spin_orbit_eV": 1.27, "dimensions_of_bonding": 1, "is_polar": false, "nearest_neighbours_Å": {"Zr–Cl": 2.44, "Te–Te": 2.72}, "neighbours": {"Zr": "6 Cl at 2.44 to 2.51 Å [ZrCl₆ octahedron]", "Te1": "2 Te at 2.78 Å (100° apart) and 2 Cl at 3.13 Å", "Te2": "2 Te at 2.84 Å (87° apart)", "Te3": "2 Te at 2.72 and 2.83 Å and 1 Cl at 3.09 Å", "Te4": "3 Te (1 at 2.78, 1 at 2.83 and 1 at 2.84 Å)", "Cl1 and Cl2": "1 Zr at 2.44 to 2.45 Å", "Cl3 and Cl4": "1 Zr at 2.47 to 2.51 Å and 1 Te at 3.09 to 3.13 Å (Zr–Cl–Te 106 to 138°)"}, "lowest_mixture_of_other_formulas": [{"formula": "ZrTe2Cl5", "space_group": "C2/m", "share_of_atoms": 0.615, "formation_energy_eV_per_atom": -1.489, "structure_is_by_analogy": true}, {"formula": "Te3Cl2", "space_group": "P2_1/c", "share_of_atoms": 0.192, "formation_energy_eV_per_atom": -0.421, "structure_is_from": "the Materials Project"}, {"formula": "Te", "share_of_atoms": 0.192}], "energy_above_that_mixture_meV_per_atom": -7}, "measured": ["Measured at an unlisted temperature: a = 10.954 Å, b = 10.852 Å and c = 13.245 Å (Baumann and Beck, Zeitschrift für anorganische und allgemeine Chemie 630, 2078, 2004; COD 1534879). The relaxed volume is 0.3% larger. In the measured cell, the relaxed fractional coordinates put every atom within 0.06 Å of its measured place.", "Measured: volume 30.28 Å³/atom (diffraction)."], "notes_on_the_results": {"notes": ["The strongest bonds, judged by their lengths, form chains and separate ZrCl₆ groups, and the shortest contact between those is Te–Cl at 3.09 Å.", "The formation energy is relative to ω-Zr (lower in r²SCAN+rVV10 than its usual form), trigonal Te and Cl₂ molecules.", "The relaxed crystal is itself among the listed phases, one from the Materials Project, and the Materials Project or the COD lists a sample in its space group.", "No moments survive from a start with parallel spins.", "The band gap is indirect, from Γ to a point near k = (0.01, 0.37, 0.17). At their nearest, the two edges' k-points lie 0.23 Å⁻¹ apart. The least direct gap lies at Γ. Here k is in the reciprocal axes of the conventional cell."]}, "run_times": {"relaxation_and_ground_state": ["The learned potential PET-MAD, first guess at the structure, which DFT may not use (52 atoms): 10 s on 4 vCPUs (Intel Xeon).", "r²SCAN+rVV10 single point (52 atoms, 8 k-points, spin-polarised): 4 s on one H100 GPU.", "r²SCAN+rVV10 relaxation (52 atoms, 8 k-points, 9 steps): 6 s on one H100 GPU.", "r²SCAN+rVV10 relaxation (52 atoms, 36 k-points, 2 steps): 36 s on 16 vCPUs (AMD EPYC 9R45).", "r²SCAN+rVV10 single point with band energies, 4 runs (52 atoms, 8 k-points): from 29 s to 79 s (both of those: bands at 15 k-points) on 16 vCPUs (Intel Xeon), summing to 3.6 min.", "r²SCAN+rVV10 single point (52 atoms, 4 k-points): 66 s on 4 vCPUs (Intel Xeon).", "r²SCAN+rVV10+SOC single point with band energies (52 atoms, 4 k-points, bands at 13 k-points): 76 s on 16 vCPUs (AMD EPYC).", "Together these used 92 vCPU-minutes and 10 s of an H100."]}}